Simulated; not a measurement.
{"formula": "V2MnIr3", "space_group": "Cmmm", "property": "magnetic moments under pressure", "method": {"name": "r²SCAN, from cells of slightly less and more volume with the shape and atoms relaxed, at 0 K", "program": "dft", "known_error": "In our tests of r²SCAN on three strongly magnetic metals, the net moment's fall with pressure was within 12% of the measured one in two of them, but three times too small in YFe₂, and in 29 crystals whose d ln m/d ln V was 1 or more, another meta-GGA found no magnetic order in half, and typically differed by a factor of two in the rest."}, "notes": ["r²SCAN can give V, Cr or Mn moments that are too large, or that the real metal lacks, and may then make it far too soft. In one test, on ten metals in which a third or more of the atoms were of those elements and had at least 1 μB, three bulk moduli were 24 to 43% below the measured ones, and the rest within 18%.", "The values leave out spin–orbit coupling.", "The remaining notes are on the crystal's structure and ground state.", "r²SCAN can give a metal moments that are too large, or that the real one lacks, and can choose the wrong order."], "structure": {"cell": {"a": 3.894, "b": 11.737, "c": 3.6}, "sites": [["V", "4i", 0, 0.3322, 0], ["Mn", "2a", 0, 0, 0], ["Ir", "2c", 0.5, 0, 0.5], ["Ir", "4j", 0, 0.1674, 0.5]], "relaxed_in": "r²SCAN", "starting_structure": "a calculated one from the Alexandria database"}, "values": {"log_moment_slope_with_log_volume": 1.63, "hydrostatic_bulk_modulus_GPa": 251}, "ground_state": {"method": "r²SCAN", "program": "dft", "energy_above_hull_meV_per_atom": 11, "magnetic_order": "ferrimagnetic"}, "notes_on_the_results": {"notes": ["With 2% less and more volume (steps of 0.02 in ln V), and the shape and atoms relaxed, in the same magnetic order, the pressure changes by +5.26 and −4.77 GPa, which is a bulk modulus of 251 GPa. Each 1% of volume changes a by 0.38%, b by 0.36% and c by 0.26%.", "The integral of the spin density's size, which is 1.05 μB per atom, changes by −3.26% when squeezed and by +3.26% when stretched, so d ln m/d ln V is 1.63. The net moment changes by −0.027 and +0.025 μB per formula unit."]}, "run_times": {"this_property": ["r²SCAN relaxation in a fixed cell, 6 runs (6 atoms, 1,080 k-points, spin-polarised): from 14 s (2 steps) to 27 s (3 steps) on 16 vCPUs (AMD EPYC), summing to 2.0 min."]}}